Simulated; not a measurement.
{"formula": "YCrCl6", "space_group": "C2", "property": "effective masses", "method": {"name": "r²SCAN+U+rVV10 without spin–orbit coupling or phonons, as the bare bands' conductivity masses, averaged over each edge's carriers at 300 K", "program": "The DFT code and BoltzTraP2 26.3.1"}, "notes": ["The layers lie in the ab plane.", "A carrier's mass is the harmonic mean over directions.", "The distance to the next band is the least at one k-point, among the states within 0.1 eV of the edge.", "A density-of-states mass is that of one band with both spins which would hold as many carriers.", "The moments are held in their order, which a real crystal may have lost at 300 K. Another order, even of nearly the same energy, can halve or double a heavy mass.", "These masses can depend strongly on the U, and with the same U two codes differed by a quarter in one of our tests. Real carriers in such a crystal may hop as small polarons, which are left out.", "Coordinates of k are in the reciprocal axes of the conventional cell.", "The remaining notes are on the crystal's structure and ground state.", "In our tests on five chlorides and bromides, the gap in r²SCAN with a U was up to 1.5 eV too narrow.", "r²SCAN+U+rVV10 can choose the wrong magnetic order, or give one to a crystal that really has none."], "caution": "Some of these results are doubtful; see the notes after them.", "structure": {"cell": {"a": 6.407, "b": 11.085, "c": 6.199, "beta": 110.13}, "sites": [["Y", "2a", 0, 0, 0], ["Cr", "2a", 0, 0.3324, 0], ["Cl", "4c", 0.2227, 0.3332, 0.7661], ["Cl", "4c", 0.2248, 0.1824, 0.2426], ["Cl", "4c", 0.2307, 0.4819, 0.2396]], "relaxed_in": "r²SCAN+U+rVV10 (U = 1 eV on Cr)", "starting_structure": "a calculated one from the Open Quantum Materials Database"}, "values": {"electron_mass_mₑ": 4.4, "electron_masses_by_direction_mₑ": {"at 6° from [101]": 1.9, "along b": 7.2, "at 4° from [10−1]": 33}, "electron_mass_within_layers_mₑ": 6.8, "electron_density_of_states_mass_mₑ": 4.7, "effective_density_of_conduction_states_at_300_K_per_cm3": 2.5e+20, "conduction_bottom_at": "zone-boundary point k = (0, 1, 0.5)", "distance_to_the_next_conduction_band_of_its_spin_eV": 0.05, "distance_to_the_conduction_bottom_of_the_other_spin_eV": 1.15, "hole_mass_mₑ": 3.6, "hole_masses_by_direction_mₑ": {"at 6° from [101]": 1.8, "at 4° from [10−1]": 4.3, "along b": 21}, "hole_mass_within_layers_mₑ": 5.6, "hole_density_of_states_mass_mₑ": 3.7, "effective_density_of_valence_states_at_300_K_per_cm3": 1.8e+20, "valence_top_at": "near k = (0.52, 0, −0.52)", "distance_to_the_next_valence_band_of_its_spin_eV": 0.11, "distance_to_the_valence_top_of_the_other_spin_eV": 0.31}, "ground_state": {"method": "r²SCAN+U+rVV10", "program": "dft", "energy_above_hull_meV_per_atom": 33, "magnetic_order": "ferromagnetic", "kind_of_order_is_decided_in_this_method": false}, "notes_on_the_results": {"notes": ["The remaining notes are on the crystal's structure and ground state.", "The magnetic order is undecided, since the lowest states are too close to rank with confidence.", "The gap depends on the order: in r²SCAN+U+rVV10 and on the same k-points, another state, with opposed spins and no net moment, has a gap that is 0.26 eV wider."], "on_the_method": {"known_error": "We have no test on magnets or on bands as narrow as its electrons' and holes', whose masses depend strongly on the functional and the U, and whose real carriers often hop as small polarons."}}, "run_times": {"this_property": ["r²SCAN+U+rVV10 single point with band energies, 5 runs (8 atoms, 192 k-points, spin-polarised): from 16 s (bands at 1 k-point) to 57 s (bands at 300 k-points) on 16 vCPUs (Intel Xeon), summing to 2.9 min.", "BoltzTraP2, band interpolation and Boltzmann transport (8 atoms, 8 bands, 348 irreducible k-points): 4 s on 4 vCPUs (AMD EPYC).", "Together these used 46 vCPU-minutes."]}}